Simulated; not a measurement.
{"formula": "BaAu2GeSeS3", "space_group": "P1", "property": "spontaneous polarisation and its reversal", "method": {"name": "r²SCAN+rVV10, with a search for a non-polar structure from which the Berry phase could be followed, at 0 K", "program": "The DFT code, with our own scripts for that search", "known_error": "The error of these figures isn't known, since our tests against measurement counted no such run."}, "notes": ["Of four far references that were found, DFT was given only the two that a learned potential, PET-OMat, chose after relaxing each itself. No value here is the potential's.", "References were sought only in the crystal's primitive cell. An antipolar order that needs a larger cell wasn't tried, and could lie far lower, even below the crystal.", "The search can miss a real ferroelectric, as in our tests it did NaNO₂, which reverses by turning its groups.", "The values leave out spin–orbit coupling."], "caution": "Some of these results are doubtful; see the notes after them.", "values": {"spontaneous_polarisation_μC_per_cm2": null, "switching_barrier_upper_bound_meV_per_atom": null, "polar_well_depth_upper_bound_meV_per_atom": null, "ideal_switching_field_upper_bound_MV_per_cm": null}, "structure": {"cell": {"a": 6.446, "b": 6.433, "c": 6.47, "alpha": 77.91, "beta": 59.81, "gamma": 61.16}, "sites": [["Ba", "1a", 0, 0, 0], ["Au", "1a", 0.4932, 0.3255, 0.6812], ["Au", "1a", 0.5015, 0.6955, 0.3339], ["Ge", "1a", 0.9923, 0.502, 0.512], ["Se", "1a", 0.3791, 0.4968, 0.1607], ["S", "1a", 0.0283, 0.5038, 0.8389], ["S", "1a", 0.6373, 0.8373, 0.5223], ["S", "1a", 0.9596, 0.1734, 0.5017]], "relaxed_in": "r²SCAN+rVV10", "starting_structure": "a calculated one from the Open Quantum Materials Database"}, "ground_state": {"method": "r²SCAN+rVV10", "program": "dft", "energy_above_hull_meV_per_atom": 32, "magnetic_order": "none"}, "notes_on_the_results": {"notes": ["This run failed a check, so its figures are only in these notes, as calculated, and aren't given as values. The non-polar structure that was found is so distant that, without a firm path to it, it says little of the polar well.", "No polarisation or barrier is given. The reference is a non-polar structure halfway to the reversed crystal, but it has no gap, or one under 0.15 eV, in r²SCAN+rVV10 (whose gaps are usually too narrow). Each atom is taken straight to a nearby place of its kind in the reversed copy, so routes on which a group turns far, and most on which layers slide, aren't tried.", "Relaxed with its symmetry held, the reference has space group C2/m, and came out 379 meV per atom above the crystal.", "With its own axes and origin, it has a = 7.703 Å, b = 9.936 Å, c = 6.108 Å and beta = 126.69°, with Ba at 2a (0, 0, 0), Au at 4h (0, 0.2442, 0.5), Ge at 2b (0, 0.5, 0), Se at 2d (0, 0.5, 0.5), S at 2c (0, 0, 0.5) and S at 4e (0.25, 0.25, 0).", "Another reference, in space group P-1, lies 390 meV per atom above the crystal. It gives no polarisation, since it has no gap, or one under 0.15 eV, in r²SCAN+rVV10 (whose gaps are usually too narrow).", "The reference lies so high that it says little of how firmly the crystal is polar, and no depth is given for the polar well.", "The search found only far references, which take a large shear, or a shift of over 1.2 Å for some atom or 0.56 Å as a root mean square. A real crystal may well not switch by so long a route.", "The remaining notes are on the crystal's structure and ground state.", "At its size, the gap in r²SCAN+rVV10 is typically 20 to 40% too narrow, by our tests, and can be under half the real one."]}, "run_times": {"this_property": ["The learned potential PET-OMat, screening of polarisation-switching paths (8 atoms, 4 paths): 13 s on 4 vCPUs (Intel Xeon).", "r²SCAN+rVV10 relaxation, 5 runs (8 atoms): from 14 s (6×6×6 k-mesh, 6 steps) to 51 s (5×5×5 k-mesh, 21 steps) on 16 vCPUs (AMD EPYC), summing to 2.1 min.", "r²SCAN+rVV10 single point (8 atoms, 490 k-points): 24 s on 16 vCPUs (AMD EPYC).", "Together these used 41 vCPU-minutes."]}}